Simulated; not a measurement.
{"formula": "FeSb2S4", "space_group": "Pnma", "property": "phonon spectrum", "method": {"name": "harmonic phonons by finite displacements in r²SCAN", "program": "The DFT code for the forces and phonopy 4.13 for the dynamical matrices, with our own scripts for the force constants, their interpolation and the sums", "known_error": "In our tests of r²SCAN on magnetic insulators, mostly with a U, the highest optical frequency at Γ, without any longitudinal shift, was typically 1% from the measured one and at worst 35% (17 crystals), and the entropy, which lacks the spins' part, up to 22% too low (4). Those tests had phonopy's usual interpolation, and not this one, which hasn't been tested against measurement. It's least sure for the softest sound waves, which it can make too stiff or too soft, and so for the displacements, above all in layers, chains or molecules."}, "notes": ["The force constants are from frozen waves at 8 distinct wavevectors, on a superlattice that is at least 7 Å across. One further wave was calculated apart, and the interpolation doesn't use it.", "Its magnetic state has less symmetry than its space group, as has any distortion that comes with it, which can split modes, and where it makes two kinds of one named point, the softer is listed.", "The LO–TO splitting is from Born charges and ε∞ found by perturbation theory with PBEsol+U, on the crystal as relaxed in PBEsol+U, with a U of 3.5 eV on Fe, so the longitudinal modes and the highest frequency are less sure than the rest.", "The optical frequencies at Γ are without the shift of the longitudinal modes.", "On a superlattice under 10 Å across the displacements may be off by 5% or more, since it has few of the long waves on which they rest.", "The sums over the modes are given whether or not the crystal survives to each temperature, and leave out anharmonicity, thermal expansion and the spins' part.", "An instability between the calculated wavevectors could be missed, as could a weak one to a uniform strain.", "The Debye temperature is that of a Debye spectrum with the same mean frequency, and can lie far from the usual one, which rests on the sound waves.", "Wavevectors q are in the reciprocal axes of the conventional cell.", "The values leave out spin–orbit coupling.", "The remaining notes are on the crystal's structure and ground state.", "r²SCAN can choose the wrong magnetic order, or give one to a crystal that really has none."], "caution": "The crystal's structure or ground state is in some doubt; see the notes after the results.", "structure": {"cell": {"a": 11.589, "b": 3.753, "c": 14.387}, "sites": [["Fe", "4c", 0.1818, 0.25, 0.1656], ["Sb", "4c", 0.0386, 0.25, 0.6183], ["Sb", "4c", 0.3576, 0.25, 0.4392], ["S", "4c", 0.0737, 0.25, 0.3077], ["S", "4c", 0.201, 0.25, 0.7257], ["S", "4c", 0.2711, 0.25, 0.0081], ["S", "4c", 0.4506, 0.25, 0.5951]], "relaxed_in": "r²SCAN", "starting_structure": "a measured one from the Crystallography Open Database"}, "values": {"has_imaginary_modes": false, "highest_frequency_cm-1": 352, "optical_frequencies_at_gamma_cm-1": [40, 41, 41, 42, 47, 48, 50, 50, 56, 56, 58, 61, 64, 66, 75, 78, 82, 88, 92, 92, 93, 94, 95, 95, 96, 102, 108, 113, 113, 115, 120, 123, 132, 134, 139, 139, 141, 147, 149, 177, 180, 180, 183, 188, 193, 193, 195, 196, 197, 207, 221, 224, 224, 226, 228, 229, 230, 241, 245, 246, 251, 260, 262, 262, 262, 263, 264, 281, 286, 304, 308, 308, 317, 322, 326, 330, 334, 338, 343, 349, 351], "highest_longitudinal_frequency_at_gamma_cm-1": 352, "frequencies_at_zone_boundary_cm-1": {"q = (0, 0, 1/2)": [23, 23, 24, 24, 32, 32, 47, 47, 52, 52, 54, 54, 55, 55, 63, 63, 70, 70, 79, 79, 89, 89, 94, 94, 94, 94, 98, 98, 105, 105, 112, 112, 118, 118, 128, 128, 137, 137, 142, 142, 145, 145, 178, 178, 185, 185, 193, 193, 193, 193, 196, 196, 221, 221, 223, 223, 227, 227, 229, 229, 243, 243, 249, 249, 262, 262, 263, 263, 263, 263, 283, 283, 305, 305, 313, 313, 328, 328, 332, 332, 341, 341, 350, 350], "q = (1/2, 0, 0)": [24, 24, 34, 34, 37, 37, 43, 43, 48, 48, 55, 55, 58, 58, 60, 60, 64, 64, 82, 82, 92, 92, 92, 92, 94, 94, 95, 95, 104, 104, 114, 114, 120, 120, 134, 134, 140, 140, 141, 141, 150, 150, 178, 178, 185, 185, 193, 193, 194, 194, 196, 196, 213, 213, 223, 223, 227, 227, 229, 229, 244, 244, 250, 250, 262, 262, 263, 263, 268, 268, 284, 284, 306, 306, 321, 321, 324, 324, 328, 328, 345, 345, 349, 349], "q = (1/2, 0, 1/2)": [28, 28, 36, 36, 37, 37, 42, 42, 44, 44, 54, 54, 58, 58, 62, 62, 64, 64, 83, 83, 90, 90, 92, 92, 93, 93, 94, 94, 104, 104, 118, 118, 119, 119, 136, 136, 138, 138, 143, 143, 146, 146, 178, 178, 187, 187, 190, 190, 193, 193, 196, 196, 214, 214, 224, 224, 227, 227, 229, 229, 243, 243, 250, 250, 262, 262, 263, 263, 269, 269, 283, 283, 306, 306, 319, 319, 322, 322, 329, 329, 346, 346, 348, 348], "q = (0, 1/2, 1/2)": [51, 51, 52, 52, 62, 62, 69, 69, 76, 76, 81, 81, 88, 88, 88, 88, 92, 92, 99, 99, 101, 101, 104, 104, 110, 110, 119, 119, 120, 120, 122, 122, 128, 128, 129, 129, 142, 142, 143, 143, 169, 169, 172, 172, 194, 194, 199, 199, 208, 208, 210, 210, 232, 232, 232, 232, 237, 237, 238, 238, 245, 245, 250, 250, 255, 255, 261, 261, 269, 269, 288, 288, 289, 289, 295, 295, 316, 316, 317, 317, 324, 324, 336, 336], "q = (0, 1/2, 0)": [51, 51, 51, 52, 61, 62, 69, 69, 76, 76, 81, 81, 87, 88, 88, 88, 92, 93, 98, 98, 102, 102, 102, 103, 115, 116, 116, 118, 120, 121, 121, 122, 128, 128, 128, 129, 142, 142, 142, 143, 169, 169, 172, 172, 194, 194, 198, 198, 207, 208, 211, 212, 230, 230, 233, 233, 237, 237, 239, 240, 245, 245, 249, 250, 255, 255, 261, 262, 269, 269, 288, 288, 288, 288, 295, 295, 315, 316, 317, 317, 323, 324, 336, 336], "q = (1/2, 1/2, 0)": [52, 52, 52, 52, 65, 65, 65, 65, 79, 79, 79, 79, 89, 89, 89, 89, 96, 96, 96, 96, 103, 103, 103, 103, 114, 114, 114, 114, 121, 121, 122, 122, 128, 128, 129, 129, 142, 142, 142, 142, 170, 170, 170, 170, 195, 195, 196, 196, 210, 210, 211, 211, 232, 232, 233, 233, 237, 237, 238, 238, 247, 247, 248, 248, 256, 256, 256, 256, 282, 282, 283, 283, 288, 288, 288, 288, 316, 316, 316, 316, 331, 331, 331, 331], "q = (1/2, 1/2, 1/2)": [52, 52, 52, 52, 65, 65, 65, 65, 79, 79, 79, 79, 89, 89, 89, 89, 96, 96, 96, 96, 103, 103, 103, 103, 114, 114, 115, 115, 121, 121, 122, 122, 128, 128, 129, 129, 142, 142, 142, 142, 170, 170, 170, 170, 195, 195, 195, 195, 211, 211, 211, 211, 232, 232, 233, 233, 237, 237, 237, 237, 248, 248, 248, 248, 256, 256, 256, 256, 282, 282, 282, 282, 288, 288, 288, 288, 316, 316, 316, 316, 331, 331, 331, 331]}, "dispersion_cm-1": {"(ζ, 0, 0)": {"ζ = 0": [0, 0, 0, 40, 41, 41, 42, 47, 50, 50, 51, 56, 56, 60, 61, 64, 66, 75, 78, 82, 88, 92, 92, 93, 94, 95, 95, 96, 103, 108, 113, 115, 120, 122, 123, 132, 137, 139, 141, 147, 148, 149, 177, 180, 181, 183, 188, 193, 193, 196, 197, 204, 207, 222, 224, 224, 226, 228, 229, 230, 244, 245, 246, 251, 260, 262, 262, 262, 264, 281, 283, 286, 304, 308, 317, 322, 326, 327, 330, 334, 338, 343, 349, 352], "ζ = 1/4*": [14, 19, 23, 34, 37, 41, 42, 46, 47, 52, 53, 56, 58, 59, 60, 62, 64, 72, 80, 86, 87, 90, 92, 92, 94, 94, 95, 98, 103, 106, 112, 117, 118, 120, 128, 135, 137, 140, 141, 144, 147, 151, 177, 179, 183, 184, 188, 193, 193, 196, 197, 201, 208, 218, 223, 224, 226, 228, 228, 230, 244, 244, 248, 251, 262, 262, 262, 262, 264, 276, 285, 285, 305, 307, 318, 322, 325, 326, 327, 331, 341, 345, 348, 351], "ζ = 1/2": [24, 24, 34, 34, 37, 37, 43, 43, 48, 48, 55, 55, 58, 58, 60, 60, 64, 64, 82, 82, 92, 92, 92, 92, 94, 94, 95, 95, 104, 104, 114, 114, 120, 120, 134, 134, 140, 140, 141, 141, 150, 150, 178, 178, 185, 185, 193, 193, 194, 194, 196, 196, 213, 213, 223, 223, 227, 227, 229, 229, 244, 244, 250, 250, 262, 262, 263, 263, 268, 268, 284, 284, 306, 306, 321, 321, 324, 324, 328, 328, 345, 345, 349, 349]}, "(0, ζ, 0)": {"ζ = 0": [0, 0, 0, 40, 41, 41, 42, 47, 48, 50, 51, 56, 56, 58, 61, 64, 66, 75, 78, 82, 88, 92, 93, 94, 95, 95, 96, 99, 103, 113, 113, 115, 120, 123, 132, 133, 139, 139, 141, 147, 149, 159, 177, 180, 181, 183, 188, 193, 195, 196, 197, 207, 210, 221, 224, 224, 226, 228, 229, 241, 241, 245, 246, 251, 260, 262, 262, 263, 264, 281, 286, 295, 304, 308, 309, 317, 322, 326, 330, 334, 338, 343, 349, 351], "ζ = 1/4*": [50, 50, 53, 55, 56, 57, 62, 66, 66, 67, 70, 72, 72, 74, 81, 83, 92, 94, 96, 97, 97, 99, 101, 104, 109, 109, 110, 110, 119, 122, 122, 123, 127, 127, 129, 130, 131, 132, 139, 144, 161, 163, 177, 178, 192, 197, 199, 204, 208, 209, 209, 210, 221, 221, 223, 230, 232, 233, 239, 240, 244, 245, 250, 250, 254, 256, 256, 260, 268, 269, 284, 294, 297, 301, 304, 307, 315, 315, 317, 318, 332, 333, 335, 339], "ζ = 1/2": [51, 51, 51, 52, 61, 62, 69, 69, 76, 76, 81, 81, 87, 88, 88, 88, 92, 93, 98, 98, 102, 102, 102, 103, 115, 116, 116, 118, 120, 121, 121, 122, 128, 128, 128, 129, 142, 142, 142, 143, 169, 169, 172, 172, 194, 194, 198, 198, 207, 208, 211, 212, 230, 230, 233, 233, 237, 237, 239, 240, 245, 245, 249, 250, 255, 255, 261, 262, 269, 269, 288, 288, 288, 288, 295, 295, 315, 316, 317, 317, 323, 324, 336, 336]}, "(0, 0, ζ)": {"ζ = 0": [0, 0, 0, 40, 41, 41, 42, 47, 48, 50, 51, 56, 56, 58, 61, 64, 67, 75, 78, 82, 88, 92, 92, 93, 94, 95, 95, 97, 103, 107, 113, 113, 115, 120, 123, 132, 134, 139, 139, 141, 147, 149, 177, 180, 183, 185, 188, 193, 193, 195, 196, 197, 220, 221, 224, 224, 226, 228, 229, 230, 241, 245, 246, 251, 262, 262, 262, 263, 263, 264, 281, 286, 304, 308, 309, 317, 326, 330, 334, 335, 343, 344, 349, 351], "ζ = 1/4*": [12, 13, 16, 33, 34, 43, 45, 47, 47, 52, 52, 56, 56, 57, 62, 64, 67, 73, 79, 81, 88, 92, 92, 93, 94, 95, 96, 98, 104, 107, 112, 113, 116, 119, 124, 131, 135, 139, 139, 142, 145, 148, 177, 179, 183, 187, 189, 193, 193, 195, 196, 197, 220, 221, 224, 224, 226, 228, 229, 230, 242, 244, 248, 251, 262, 262, 263, 263, 263, 264, 282, 285, 304, 306, 310, 316, 326, 329, 333, 334, 342, 342, 349, 351], "ζ = 1/2": [23, 23, 24, 24, 32, 32, 47, 47, 52, 52, 54, 54, 55, 55, 63, 63, 70, 70, 79, 79, 89, 89, 94, 94, 94, 94, 98, 98, 105, 105, 112, 112, 118, 118, 128, 128, 137, 137, 142, 142, 145, 145, 178, 178, 185, 185, 193, 193, 193, 193, 196, 196, 221, 221, 223, 223, 227, 227, 229, 229, 243, 243, 249, 249, 262, 262, 263, 263, 263, 263, 283, 283, 305, 305, 313, 313, 328, 328, 332, 332, 341, 341, 350, 350]}}, "density_of_states": {"bin_width_cm-1": 20, "percent_of_modes": [0, 1, 7, 9, 10, 9, 9, 3, 4, 5, 6, 8, 8, 5, 4, 6, 5, 1]}, "mean_frequency_cm-1": 176, "mean_frequency_by_element_cm-1": {"Fe": 137, "Sb": 110, "S": 219}, "debye_temperature_of_the_mean_frequency_K": 338, "widest_gap_cm-1": 0, "zero_point_energy_meV_per_atom": 32.7, "vibrational_free_energy_meV_per_atom": {"50 K": 32, "100 K": 28, "200 K": 8, "298 K": -22, "600 K": -157, "1000 K": -396}, "vibrational_entropy_J_per_K_mol_atoms": {"50 K": 4.3, "100 K": 12.1, "200 K": 25.0, "298 K": 33.9, "600 K": 50.7, "1000 K": 63.3}, "isochoric_heat_capacity_J_per_K_mol_atoms": {"50 K": 7.6, "100 K": 15.2, "200 K": 21.4, "298 K": 23.2, "600 K": 24.5, "1000 K": 24.8}, "isochoric_specific_heat_at_298_K_J_per_g_K": 0.38, "mean_on_site_force_constant_N_per_m": {"Fe": 71, "Sb": 127, "S": 102}, "rms_displacement_along_one_axis_at_298_K_Å": {"Fe": 0.114, "Sb": 0.109, "S": 0.109}, "rms_displacement_along_one_axis_at_0_K_Å": {"Fe": 0.052, "Sb": 0.042, "S": 0.055}, "rms_displacement_by_axis_at_298_K_Å": {"Fe": {"a": 0.116, "b": 0.115, "c": 0.112}, "Sb": {"a": 0.121, "b": 0.096, "c": 0.111}, "S": {"a": 0.111, "b": 0.097, "c": 0.118}}}, "measured": ["Measured: Debye temperature 247 K (orthorhombic berthierite, ceramic, calorimetric, heat capacity below 6 K)."], "ground_state": {"method": "r²SCAN", "program": "dft", "energy_above_hull_meV_per_atom": 37, "magnetic_order": "antiferromagnetic"}, "notes_on_the_results": {"notes": ["For the interpolation, each force constant, apart from the dipoles' part, which is summed by Ewald's method, is shared among its pair's periodic images, with weights that fall as the seventh power of their distance, and the shares are then adjusted to meet Born and Huang's conditions of rotational invariance and zero stress. That leaves the modes at the superlattice's own wavevectors as they were calculated.", "Calculated apart, the lowest mode is 51 cm⁻¹ at q = (1/2, 1/4, 0), where the interpolation gives 51.", "The zone's boundary is listed only where a wave doubles the cell. The softest mode there has 59% of its kinetic energy on Sb, 29% on S and 12% on Fe, and moves the atoms mostly along a.", "The spectrum has no gap wider than 6 cm⁻¹.", "The forces are those of its calculated antiferromagnetic order at 0 K.", "The dispersion's lines are in the reciprocal axes of the conventional cell, and run from Γ up to the wave that doubles the primitive cell. A point with * is interpolated, which is least sure for the lowest branches, and can make a real mode imaginary, or an imaginary one real. At ζ = 0 the longitudinal modes have their shift for that direction. On a superlattice under 10 Å across, a low mode with * can be off by half or more, as one was in our test of HfVGe. The moments make some equivalent directions unlike. Each line is only one of those, and its indices don't say which.", "The remaining notes are on the crystal's structure and ground state.", "Without a U, the gap in r²SCAN of a compound with moments on an open d shell can be several times too narrow."]}, "run_times": {"this_property": ["r²SCAN single point, 65 runs (56 atoms, spin-polarised): from 62 s to 5.6 min (both of those: 48 k-points) on 16 vCPUs, summing to 3.2 h.", "r²SCAN single point, 149 runs (112 atoms, spin-polarised): from 2.4 min (24 k-points) to 9.2 min (3×3×3 k-mesh) on 32 vCPUs (AMD EPYC), summing to 9.6 h.", "PBEsol+U single point, 3 runs (56 atoms, spin-polarised): from 21 s (12 k-points) to 52 s (45 k-points) on 16 vCPUs (AMD EPYC), summing to 98 s.", "PBEsol+U search for the lowest filling of the orbitals (56 atoms, 4 k-points, spin-polarised, light settings): 1.9 min on 16 vCPUs (AMD EPYC).", "PBEsol+U relaxation (56 atoms, 12 k-points, spin-polarised, 10 steps): 85 s on 16 vCPUs (AMD EPYC).", "PBEsol+U single point with band energies, 3 runs (56 atoms, 45 k-points, spin-polarised): from 51 s (bands at 14 k-points) to 2.6 min (bands at 70 k-points) on 16 vCPUs (AMD EPYC), summing to 5.2 min.", "PBEsol+U DFPT permittivity and Born charges with their ground state (56 atoms, 24 k-points, spin-polarised): 5.8 h on 32 vCPUs (Intel Xeon).", "phonopy, phonon spectrum and thermal properties from given force constants (28 atoms): 9 s on 4 vCPUs (AMD EPYC).", "phonopy, phonon spectrum and thermal properties from given force constants (28 atoms): 84 s on 1 vCPU (Intel Xeon).", "phonopy, phonon density of states from given force constants (28 atoms): 18 s on 1 vCPU (Intel Xeon).", "phonopy, phonon dispersion from given force constants (28 atoms): 2 s on 1 vCPU (Intel Xeon).", "Together these used 545 vCPU-hours."]}}